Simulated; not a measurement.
{"formula": "AgCuS", "space_group": "Cmcm", "property": "quasiparticle band gap", "method": {"name": "G₀W₀ from r²SCAN with the DFT code's correction for the incomplete basis, without phonons or spin–orbit coupling, but for the values that name the coupling", "program": "The DFT code, with the basis correction from", "known_error": "In our tests on 40 compounds of Cu, G₀W₀ from r²SCAN with the basis correction and the self-energy's diagonal alone missed 26 measured band gaps by 0.3 eV on average (by 14% in the median) and by 0.8 at worst, and was too wide in 6 and too narrow in 20. It lay from 0.19 eV below to 0.78 eV above the 14 measured optical gaps, which excitons can lower, and differed from them by 7% in the median. Spin–orbit coupling was included in those tests."}, "notes": ["For the gap with spin–orbit coupling, each band edge is moved as the coupling moves it in r²SCAN.", "Coordinates of k are in the reciprocal axes of the conventional cell."], "values": {"band_gap_eV": 0.88, "gap_type": "indirect, but nearly direct", "valence_top_at": "Γ", "conduction_bottom_at": "near k = (0, 0.07, 0)", "least_direct_gap_eV": 0.9, "least_direct_gap_at": "Γ", "numerical_error_eV": 0.25, "quasiparticle_weight_at_valence_top": 0.71, "quasiparticle_weight_at_conduction_bottom": 0.75, "gap_between_the_same_states_in_r²SCAN_eV": 0.4, "gap_between_the_same_states_with_bare_exchange_eV": 6.1, "band_gap_with_spin_orbit_eV": 0.89, "least_direct_gap_with_spin_orbit_eV": 0.91}, "measured": ["Measured on AgCuS (room-temperature orthorhombic (beta), Cmc21): band gap 1.25 eV (powder, 300 K, diffuse reflectance).", "Measured on AgCuS (room-temperature orthorhombic (beta), Cmc21): band gap 0.9 eV (optical diffuse reflectance)."], "structure": {"cell": {"a": 3.93, "b": 6.767, "c": 8.273}, "sites": [["Ag", "4a", 0, 0, 0], ["Cu", "4c", 0, 0.4708, 0.25], ["S", "4c", 0, 0.8072, 0.25]], "relaxed_in": "r²SCAN", "starting_structure": "a measured one from the Crystallography Open Database"}, "ground_state": {"method": "r²SCAN", "program": "dft", "energy_above_hull_meV_per_atom": 17, "band_gap_eV": 0.4, "magnetic_order": "none"}, "notes_on_the_results": {"notes": ["At their nearest, the two edges' k-points lie 0.06 Å⁻¹ apart.", "On 144 k-points, with the screening and the empty bands cut off at 100 eV, G₀W₀'s gap is an unconverged 0.73 eV between the final edge states. Extrapolating the mesh, from 75 and 144 points, changes that by +0.01 eV. The DFT code's own correction for the incomplete basis, taken from two further runs on that finer mesh, one without it and one with it and with the program's own choice of bands and screening cutoff, changes it by +0.14 eV. An edge lies between the mesh's points, where the correction is interpolated. The numerical error is about ±0.25 eV, mostly from the basis. The basis's share of that error isn't measured for this crystal, but is taken as 40% of the correction, and at least 0.25 eV.", "The compact d levels of Ag and Cu converge very slowly with the basis in GW, so where they form a band edge, the gap rests on the DFT code's correction for that basis, and may be off by a few tenths of an eV.", "Spin–orbit coupling changes r²SCAN's gap by under 0.02 eV.", "As is usual, this G₀W₀ takes only the self-energy's diagonal, and linearises the quasiparticle equation. The weights Z are from the runs without the basis correction.", "The DFT code gives the quasiparticle levels and their correction for the basis, and our own scripts extrapolate them in k-points and interpolate them onto a denser mesh of k-points.", "The remaining notes are on the crystal's structure and ground state.", "The crystal's relaxation began in space group Cmc2_1 with 6 atoms in the primitive cell, and ended within 0.03 Å of the higher symmetry of space group Cmcm."]}, "run_times": {"this_property": ["G₀W₀@r²SCAN quasiparticle energies with their ground state (6 atoms, 75 k-points, 294 bands, 100 eV screening cutoff): 80 s on 4 vCPUs (Intel Xeon).", "G₀W₀@r²SCAN quasiparticle energies with their ground state (6 atoms, 144 k-points, 294 bands, 100 eV screening cutoff): 72 s on 16 vCPUs (Intel Xeon).", "r²SCAN single point with band energies, 2 runs (6 atoms, 216 k-points): 12 s (bands at 1 k-point) and 16 s (bands at 47 k-points) on 4 vCPUs (Intel Xeon).", "G₀W₀@r²SCAN quasiparticle energies without the basis correction, with their ground state (6 atoms, 144 k-points, 294 bands, 100 eV screening cutoff): 3.4 min on 4 vCPUs (Intel Xeon).", "G₀W₀@r²SCAN quasiparticle energies with the basis correction, with their ground state (6 atoms, 144 k-points, 206 bands, 100 eV screening cutoff): 3.6 min on 4 vCPUs (Intel Xeon).", "r²SCAN+SOC single point with band energies (6 atoms, 144 k-points, with a search for the band edges over many further k-points): 15 s on 16 vCPUs (Intel Xeon).", "Together these used 58 vCPU-minutes."]}}